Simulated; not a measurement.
{"material": "amorphous Si₆₈B₁₇La₁₅ oxynitride with 60% N", "nominal_atomic_percent": {"B": 7.04, "La": 6.21, "N": 35.16, "O": 23.44, "Si": 28.15}, "how_its_cells_were_made": "The learned potential PET-MAD-S 1.6 cooled 6 melts of about 100 atoms (starting temperature 3800 to 4200 K) at 110 to 120 K/ps, with its pressure corrected to DFT's, to 45% of their starting temperature, and then to 300 K in a few ps. VASP, in r²SCAN+rVV10 without spin, then relaxed each glass's atoms and volume at 0 K. Springs kept the hot anions from pairing. So fast a quench leaves more disorder than a real glass has, and the composition may really crystallise or unmix.", "caution": "Some of these results are doubtful; see the notes after them.", "cells": 6, "density": {"method": "The volume that VASP's r²SCAN+rVV10 gave after the learned potential's quench.", "known_error": "It was 4% from the measured density (root mean square) in 45 oxide glasses and dense films.", "g_per_cm3": 3.43}, "thermal_conductivity": {"method": "Calculated by the harmonic theory of Allen and Feldman, in r²SCAN+rVV10 without spin, by our plane-wave PAW DFT code. That relaxed each cell's atoms again at its volume, to 0.003 eV/Å, and found its force constants by perturbation theory, at 500 eV and Γ. They were interpolated to 4×4×4 wavevectors, with the long-ranged forces of the Born charges. A mode's diffusivity sums its couplings to the others by the heat flux, and we gave that sum's delta function a Gaussian's standard deviation of 1.6 to 1.7 meV, which is four spacings of the lower half of the modes. The modes have Bose–Einstein statistics, and the structure is frozen at every temperature. Anharmonicity, the long free paths of sound waves, any electrons' heat and a film's interfaces are left out.", "known_error": "It usually reads low, and it failed its check on films. For about 55 bulk oxide glasses at room temperature, it gave a median 0.8 of the measured value, and 0.65 to 1.1 for eight in ten. About a quarter of those were measured as diffusivities, which we multiplied by our own heat capacities. For 19 oxide and nitride films the median was 0.8 too, but that range was 0.5 to 1.6, and it predicted the changes between one laboratory's films no better than assuming none. In–Zn and In–Ga–Zn oxides read 0.45 to 0.75, and no oxide of Hf or Zr could be checked. Other temperatures are nearly unchecked, and the cold values can be much lower still, as Si₃N₄'s was at 100 K.", "numerical_tests": "In tests on three to fourteen oxide cells each, other k-points, a higher cutoff or HSE06 moved the value at 300 K by under 2%. Twice the atoms moved Al₂O₃'s by 2%, and SiO₂'s by −1 ± 8%. VASP's force constants, with our own sum, agreed within 3% in two cells.", "at_300_k_w_per_m_k": 0.842, "its_standard_error_over_the_cells": 0.02, "by_cell_at_300_k_w_per_m_k": {"1": 0.904, "2": 0.864, "3": 0.778, "4": 0.817, "5": 0.884, "6": 0.804}, "thermal_diffusivity_at_300_k_mm2_per_s": 0.436, "by_temperature_w_per_m_k": {"100 K": 0.348, "150 K": 0.525, "200 K": 0.661, "250 K": 0.764, "300 K": 0.842, "400 K": 0.949, "500 K": 1.01, "600 K": 1.06}}, "minimum_thermal_conductivity": {"method": "Cahill and Pohl's formula, for comparison, with the speeds of sound from Voigt's averages of VASP's r²SCAN+rVV10 elastic constants. For those a learned potential proposed how the ions follow a strain.", "known_error": "For about 75 oxides and nitrides, the value at 300 K was a median 1.0 times the measured one, and 0.7 to 1.6 for eight in ten. Such cells' Young's moduli average about a fifth under the measured ones, so the speeds are probably a tenth low.", "longitudinal_and_transverse_speeds_km_per_s": [6.91, 3.82], "at_300_k_w_per_m_k": 1.2, "at_high_temperature_w_per_m_k": 1.5}, "thermodynamics": {"method": "Our harmonic sums over the same r²SCAN+rVV10 modes of our DFT code, at constant volume.", "known_error": "They weren't checked against measurements. They leave out anharmonicity, expansion, the glass transition and the configurational entropy.", "heat_capacity_j_per_g_k": {"100 K": 0.184, "150 K": 0.298, "200 K": 0.4, "250 K": 0.488, "300 K": 0.563, "400 K": 0.675, "500 K": 0.751, "600 K": 0.802}, "vibrational_entropy_at_300_k_j_per_k_and_mole_of_atoms": 13.1, "zero_point_energy_mev_per_atom": 106.0}, "vibrations": {"method": "Our sums over the same harmonic r²SCAN+rVV10 modes and Allen–Feldman diffusivities of our DFT code, with the cells pooled. A participation ratio is 1 where all atoms share a mode's energy equally.", "known_error": "They weren't checked against measurements. In four cells of various glasses, VASP's wavenumbers agreed within about 5 cm⁻¹ (root mean square). So small a cell describes the lowest band poorly, and overstates a localised mode's participation ratio.", "columns": ["per cent of the modes", "their mean diffusivity in mm²/s", "per cent of the conductivity at 300 K", "their mean participation ratio at Γ", "per cent of the infrared intensity at Γ, by the Born charges of every cell"], "by_wavenumber_per_cm": {"0 to 100": [5.0, 0.653, 12.5, 0.09, 0.6], "100 to 200": [10.6, 0.544, 21.5, 0.32, 1.8], "200 to 300": [11.2, 0.525, 20.5, 0.45, 1.8], "300 to 400": [12.1, 0.474, 18.0, 0.45, 3.7], "400 to 500": [11.0, 0.409, 12.2, 0.44, 6.5], "500 to 600": [8.0, 0.31, 5.7, 0.37, 5.4], "600 to 700": [7.8, 0.239, 3.5, 0.31, 6.0], "700 to 800": [7.4, 0.22, 2.4, 0.29, 10.3], "800 to 900": [7.1, 0.183, 1.5, 0.2, 15.4], "900 to 1000": [7.1, 0.18, 1.1, 0.17, 16.6], "1000 to 1100": [5.3, 0.204, 0.7, 0.13, 12.4], "1100 to 1200": [3.8, 0.182, 0.3, 0.11, 7.4], "1200 to 1300": [1.7, 0.084, 0.1, 0.06, 3.4], "1300 to 1400": [1.0, 0.067, 0.0, 0.04, 3.4], "1400 to 1500": [0.5, 0.046, 0.0, 0.04, 1.5], "1500 to 1600": [0.2, 0.035, 0.0, 0.02, 0.9], "1700 to 1800": [0.1, 0.029, 0.0, 0.02, 0.4], "1800 to 1900": [0.3, 0.027, 0.0, 0.02, 1.8], "1900 to 2000": [0.1, 0.051, 0.0, 0.02, 0.9]}}, "dielectric_response": {"method": "Perturbation theory in r²SCAN+rVV10 by our DFT code, on a shifted 2×2×2 mesh, with the ions' part from the harmonic modes at Γ. One soft mode can dominate that part in a cell, so these are medians over every cell.", "known_error": "These weren't themselves checked against measurements. In 356 oxide cells both constants were a median 2% above those of a method in VASP, whose static constant erred by about 25% against measured oxides. That one was 1.6 to 1.8 times too high for five of nine films with much La or Zr, and only 0.4 to 0.6 of the four highest measured constants, those of Nb₂O₅, SrTa₂O₆, LaLuO₃ and a bismuth borate.", "electronic_dielectric_constant": 3.64, "static_dielectric_constant": 9.67, "mean_born_charges_e": {"B": 2.0, "La": 4.02, "N": -2.35, "O": -2.01, "Si": 3.24}}, "notes_on_the_results": {"caution": ["In these cells, as last relaxed in r²SCAN+rVV10 by our DFT code, boron has only two neighbours within 2 Å at 8 of 42 sites. The learned potential's fast quench often leaves such atoms, which a real glass needn't have. In r²SCAN+rVV10, cells with them typically have a harmonic mode at 1,800 to 2,100 cm⁻¹, which cells without them lack."]}, "run_times": ["r²SCAN+rVV10 relaxation, perturbation theory with a field and Allen–Feldman sums in our DFT code, 6 runs (99 to 104 atoms): 347 to 448 s each on 16 vCPUs (AMD EPYC)."]}